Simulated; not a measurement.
{"fragment": "cyclo[CH(SiI3)CHCHCHCH]", "formula": "SiC5H5I3", "face": "HfSi(210)", "about": "Part of a network of reactions for the thermal atomic layer deposition of HfSi on itself. The slab was cut from the crystal at rev-vdW-DF2's lattice (a = 6.878, b = 3.778, c = 5.234 Å), and is 6.0 Å thick, with its lowest 42% of atoms held and Si outermost. In rev-vdW-DF2 it had the lowest surface energy of 39 endings of 9 low-index faces that aren't polar, each in its smallest cell, at chemical potentials midway between those of the film's equilibria with its two neighbouring solids. In rev-vdW-DF2's tests of this slab with Cl, CO and an adatom, a finer k-mesh than the energies' moved an energy of adsorption by up to 0.004 eV (0.2%), a wider cell (where the site was the same) by 0.009 eV (0.5%), and more held layers by 0.07 eV (4.1%), where the percentages are of those energies' mean size.", "method": "Plane-wave PAW DFT. rev-vdW-DF2 made the structures and vibrations, from starts that learned potentials proposed, and r²SCAN+rVV10, optB88-vdW and RPBE are single points on those structures. optB88-vdW is close kin to rev-vdW-DF2, so their agreement shows little, and RPBE has no dispersion, so it binds large fragments too weakly. A star marks what is adsorbed. Each fragment is alone in its cell on a clean face, where a film that grows is crowded and rough. Energies are electronic, with no zero-point energy unless they say so. The slab is Hf24Si24, with its lowest 20 atoms held, in a cell of 1.07 nm² by 25 Å, with a dipole correction. Its k-mesh is 2×2 shifted for structures and 3×3 for energies, which are extrapolated from a Gaussian smearing of 0.2 eV. Each energy had a search for lower electronic states. rev-vdW-DF2's also tested for a magnet, and the other methods have spin only where it found one. Free molecules and solids were relaxed in rev-vdW-DF2 too, in cells and meshes of their own, and each method has one cutoff for them and the slab. Atoms count as bonded within 1.22 times the sum of their covalent radii plus 0.1 Å, and hollows of different stacking aren't told apart. Wavenumbers are with the slab held still, so by the reduced mass the stretch of a bond to one of its atoms is too low, by up to about half where that atom is much the lighter.", "search": "The learned potential PET-MAD relaxed 112 starts, which were made by bringing the free molecule down onto the face, and as that could put its centre on the slab, 72 more that were docked. It then tried 96 changes to the lowest. Another learned potential relaxed 144 more starts. DFT relaxed 5 of the proposed structures.", "known_errors": ["Against 9 binding energies of H, O and small molecules on Ru, Rh and Ir, derived from measurements, the mean absolute error was 0.33 eV (29% of the mean size) in rev-vdW-DF2, 0.49 (43%) in r²SCAN+rVV10, 0.33 (29%) in optB88-vdW and 0.29 (25%) in RPBE. In rev-vdW-DF2, all of them were too strong. RPBE's error is mostly that of NH₃ and two alkanes, which it binds too weakly or not at all. In rev-vdW-DF2, 7 differences between them of over 0.2 eV (0.61 on average) were 25% off, and 100% had the right sign. So rev-vdW-DF2 missed our pass mark (0.2 eV and 25%, with differences under 50% off and 85% right in sign). Trends between faces are barely tested. No measured case had a halogen, a precursor or a large ligand, or was on Mo or a compound.", "A random 75 early fragments were searched again, about three times as hard and from another seed. In rev-vdW-DF2 that found a state over 0.1 eV lower (3% of a mean formation energy) in 6 of them, by at most 0.8 eV. The larger ones among them had had about 50 to 65 starts on PET-MAD, where later ones have 112."], "first_starts_that_became_something_else_on_PET-MAD": {"cyclo[CH(SiI2)CHCHCHCH]* + I*": 33, "cyclo[CH(SiI)CHCHCHCH]* + 2 I*": 7, "cyclo[CH(Si)CHCHCHCH]* + 3 I*": 1}, "adsorption_energy_eV": {"reaction": "cyclo[CH(SiI3)CHCHCHCH](g) → cyclo[CH(SiI3)CHCHCHCH]*", "rev-vdW-DF2": -2.63, "r²SCAN+rVV10": -2.63, "optB88-vdW": -2.69, "RPBE": -0.62, "range": "2.07 eV, 97% of their mean size (0.06 eV without RPBE)", "signs": "agree"}, "formation_energy_eV": {"reaction": "3 HI(g) + SiH4(g) + 5 CH4(g) → cyclo[CH(SiI3)CHCHCHCH]* + 11 H2(g)", "rev-vdW-DF2": 1.18, "r²SCAN+rVV10": 1.86, "optB88-vdW": 1.03, "RPBE": 4.25, "range": "3.22 eV, 155% of their mean size (0.83 eV without RPBE)", "signs": "agree"}, "desorption": {"about": "Whole, by detailed balance with an ideal gas, assuming that every collision sticks with no barrier, on 15 sites a nm². It may react sooner. The adsorbate's atoms vibrate harmonically on a rigid slab, with imaginary modes and those under 50 cm⁻¹ raised to that, which understates the entropy of what is loosely bound.", "°C": [200, 300, 400], "rev-vdW-DF2_zero_point_change_on_adsorbing_eV": -0.02, "free_energy_of_adsorption_at_10_Pa_eV": {"rev-vdW-DF2": [-1.14, -0.83, -0.53], "r²SCAN+rVV10": [-1.14, -0.83, -0.53], "optB88-vdW": [-1.2, -0.89, -0.59]}, "log10_rate_constant_per_s": {"rev-vdW-DF2": [-8.5, -3.8, -0.5], "r²SCAN+rVV10": [-8.5, -3.8, -0.5], "optB88-vdW": [-9.2, -4.3, -0.9], "range": [0.7, 0.5, 0.4]}, "unbound_at_this_structure_or_too_weakly_bound_for_a_rate_in": ["RPBE"]}, "in_rev-vdW-DF2": {"bonded": "Si to 1 Si; I to 1 Hf; I to 2 Hf; C to 1 Hf", "bonds_to_the_slab_Å": {"Si2–Si(s)": [2.44], "I3–Hf(s)": [2.92], "I4–Hf(s)": [3.02, 3.09], "C11–Hf(s)": [2.62]}, "own_bonds_Å": {"I1–Si2": 2.54, "Si2–I3": 2.73, "Si2–I4": 2.93, "Si2–C5": 1.99, "C5–C7": 1.49, "C7–C9": 1.36, "C9–C11": 1.46, "C5–C13": 1.5, "C11–C13": 1.38}, "bader_charge_e": -0.94, "bader_charges_e": {"I1": -0.45, "Si2": 1.11, "I3": -0.47, "I4": -0.48, "C5": -0.55, "C7": -0.04, "C9": -0.03, "C11": -0.19, "C13": -0.1}, "work_function_eV": {"clean": 4.4, "with_it": 4.47}, "d_band_centre_of_the_bonded_atoms_when_clean_eV": 1.39, "largest_move_of_a_slab_atom_Å": 0.25, "wavenumbers_cm-1": "23 28 37 51 71 76 88 88 101 105 121 140 163 172 202 243 345 389 555 633 705 744 783 805 843 900 918 958 990 1008 1047 1091 1167 1247 1349 1411 1513 2907 2998 3111 3125 3132", "poses_and_their_eV_above_it_on_the_structures_mesh": [["Si to 1 Si; I to 1 Hf; I to 2 Hf; C to 1 Hf", 0.0], ["I to 1 Hf (×3); Si to 1 Si", 0.06], ["I to 1 Hf; Si to 1 Si; I to 2 Hf (×2)", 0.18], ["Si to 1 Hf and 1 Si; I to 1 Hf; I to 2 Hf; C to 1 Hf", 0.21], ["I to 2 Hf (×2); Si to 1 Si; C to 1 Hf", 0.3]], "structure_Å": "I1 0.00 0.00 4.31; Si2 1.61 -0.45 2.39; I3 2.77 2.02 2.54; I4 0.13 -2.93 1.87; C5 3.18 -1.38 3.18; H6 3.30 -0.70 4.04; C7 2.98 -2.80 3.59; H8 2.15 -3.13 4.22; C9 3.97 -3.57 3.09; H10 4.08 -4.65 3.22; C11 4.91 -2.73 2.36; H12 5.92 -3.03 2.07; C13 4.45 -1.42 2.39; H14 5.02 -0.53 2.13; Si(s) 0.92 -0.09 0.08; Hf(s) 2.60 2.07 -0.37; Hf(s) 1.61 -2.89 -0.85; Hf(s) -1.37 -1.55 -0.36; Hf(s) 4.91 -2.63 -0.26"}, "run_times": ["a search for a fragment's poses with the learned potential PET-MAD (62 atoms): 1,383 s on 16 vCPUs (Intel Xeon).", "relaxations with a learned potential, and not DFT (62 atoms): 25 s on one shared H100.", "rev-vdW-DF2 relaxation of a slab, 6 runs (48 to 62 atoms): 69 to 208 s each on 16 vCPUs (AMD EPYC, Intel Xeon).", "rev-vdW-DF2 single point on a slab, with a search for lower electronic states, 4 runs (48 to 62 atoms): 46 to 898 s each on 16 vCPUs (AMD EPYC, Intel Xeon).", "r²SCAN+rVV10 single point on a slab, with a search for lower electronic states, 2 runs (48 to 62 atoms): 94 to 137 s each on 16 vCPUs (AMD EPYC).", "optB88-vdW single point on a slab, with a search for lower electronic states, 2 runs (48 to 62 atoms): 55 to 172 s each on 16 vCPUs (Intel Xeon).", "RPBE single point on a slab, with a search for lower electronic states, 2 runs (48 to 62 atoms): 33 to 41 s each on 16 vCPUs (AMD EPYC).", "rev-vdW-DF2 force constants of an adsorbate by finite differences in the DFT code, 3 runs (62 atoms): 329 to 528 s each on 16 vCPUs (AMD EPYC, Intel Xeon)."]}